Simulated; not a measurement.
{"formula": "Ba2YGaTe5", "space_group": "Cmc2_1", "property": "the gap in a hybrid whose share of exact exchange follows the crystal's screening", "method": {"name": "a dielectric-dependent hybrid, starting from the crystal as relaxed in r²SCAN+rVV10", "program": "dft", "run_in": "DD-r²SCANH", "by_quantity": ["band gap: DD-r²SCANH; without spin–orbit coupling, which may invert its bands"], "in_general": "DD-r²SCANH is r²SCAN with a share 1/ε∞ of exact exchange at every range. Elements beyond Ni bring spin–orbit coupling, except beside some lanthanides. Zero-point motion, narrowing wide gaps by up to 1 eV, is omitted. Allowing for both, over 39 solids (Riemelmoser et al., 2026, Nat. Commun. 17, 8323) its mean error was 0.1 eV for gaps under 4.5 eV and 0.4 above. HSE06 rivals it only below 2 eV. The DFT code gives the permittivity and the levels, and our own scripts find the band edges among them.", "caveats": ["This hybrid has no fitted number, but its authors chose r²SCAN as its base by agreement with measured band gaps, and this crystal may have been among those compared."]}, "caution": "Some of these results are doubtful; see the notes after them.", "values": {"band_gap_by_DD-r²SCANH_in_eV": null, "excess_of_the_least_direct_gap_over_the_band_gap_by_DD-r²SCANH_in_eV": null, "electronic_permittivity_by_r²SCAN": 7.57}, "structure": {"cell": {"a": 4.467, "b": 20.16, "c": 14.149}, "sites": [["Ba", "4a", 0, 0.1215, 0], ["Ba", "4a", 0, 0.1268, 0.3612], ["Y", "4a", 0, 0.204, 0.6625], ["Ga", "4a", 0, 0.4405, 0.2609], ["Te", "4a", 0, 0.0439, 0.653], ["Te", "4a", 0, 0.2969, 0.0175], ["Te", "4a", 0, 0.3126, 0.3168], ["Te", "4a", 0, 0.3518, 0.6795], ["Te", "4a", 0, 0.4984, 0.9207]], "relaxed_in": "r²SCAN+rVV10", "starting_structure": "a measured one from the Crystallography Open Database"}, "notes_on_the_results": {"notes": ["The DFT code calculated the crystal as relaxed in r²SCAN+rVV10, with no atom moved, in the dielectric-dependent hybrid DD-r²SCANH, which here is r²SCAN with 13.2% exact exchange at every range.", "That share is the inverse of the electronic permittivity, which by perturbation theory in r²SCAN is 7.57, the mean of the principal values 7.04, 7.56 and 8.11.", "Band gap in DD-r²SCANH, without spin–orbit coupling: 1.32 eV, direct, at Γ.", "The gap with the coupling isn't given. With the coupling, r²SCAN's gap is 0.49 eV, but it may be one between inverted bands, which this hybrid would misjudge. In an ordinary gap the coupling makes about the same change in r²SCAN and in the hybrid, and that couldn't be shown here."], "on_the_method": {"caveats": ["The gap with the coupling isn't given. With the coupling, r²SCAN's gap is 0.49 eV, but it may be one between inverted bands, which this hybrid would misjudge."]}}, "run_times": {"this_calculation": ["r²SCAN DFPT permittivity and Born charges with their ground state (18 atoms, 81 k-points, further k-points of its own for the field's response): 3.2 min on 16 vCPUs (AMD EPYC).", "r²SCAN-based global hybrid single point (18 atoms, 24 k-points): 2.3 min on 32 vCPUs (AMD EPYC).", "r²SCAN-based global hybrid single point with band energies (18 atoms, 24 k-points, bands at 3 k-points): 2.7 min on 32 vCPUs (AMD EPYC).", "r²SCAN+SOC single point with band energies (18 atoms, 20 k-points, with a search for the band edges over many further k-points): 2.4 min on 16 vCPUs (AMD EPYC).", "Together these used 4.1 vCPU-hours."]}}